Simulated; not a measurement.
{"formula": "CuGaTe2", "space_group": "I-42d", "property": "relaxed structure and ground state", "method": {"name": "B3LYP", "program": "dft", "in_general": "The crystal is relaxed with density functional theory in a plane-wave PAW code, using B3LYP, a hybrid functional that was fitted to molecules, with a fifth of exact exchange, with spin. DFT starts from a learned potential's guess (PET-MAD or PET-OMat) where that lies near the starting structure, and from the starting structure too where the guess goes far. A few collinear magnetic orders are tried wherever a moment survives, and the relaxation keeps the starting symmetry unless such an order lowers it. All this is at 0 K, for perfectly ordered crystals, without zero-point energy, spin–orbit coupling, a Hubbard U or long-range dispersion forces. Here r²SCAN relaxes each crystal first and searches its magnetic orders. B3LYP then relaxes it again on a coarser k-mesh, and its energy is corrected to the usual mesh by the change that r²SCAN shows between the two. In HSE06, where we tested it, that leaves an error of about 2 meV per atom in an insulator, and up to 20 in a metal. Where both functionals give a crystal no moments and a gap of over 0.15 eV, and r²SCAN shows that the coarser mesh displaces its structure, that is corrected in the same way.", "caveats": ["Spin–orbit coupling, which is left out, may narrow this gap. In our tests on 257 tellurides, pooled over methods from PBE and r²SCAN to hybrids and G₀W₀, it took 0.2 eV off the gap in the median, and up to 0.6."]}, "values": {"volume_Å3_per_atom": 29.23, "density_g_per_cm3": 5.52, "formation_energy_eV_per_atom": -0.451, "band_gap_eV": 1.25, "least_direct_gap_eV": 1.25, "magnetic_order": "none"}, "structure": {"cell": {"a": 6.178, "c": 12.257}, "sites": [["Cu", "4a", 0, 0, 0], ["Ga", "4b", 0, 0, 0.5], ["Te", "8d", 0.2453, 0.25, 0.125]], "relaxed_in": "B3LYP", "starting_structure": "a calculated one from the Materials Project", "before_relaxation": {"space_group": "I-42d", "cell": {"a": 6.025, "c": 12.025}, "sites": [["Cu", "4a", 0, 0, 0], ["Ga", "4b", 0, 0, 0.5], ["Te", "8d", 0.2386, 0.25, 0.125]]}}, "measured": ["Measured at an unlisted temperature: a = 5.994 Å and c = 11.910 Å (Hahn et al., Zeitschrift für anorganische und allgemeine Chemie 271, 153, 1953; COD 1542204). The relaxed volume is 9.3% larger. Only the cell is compared, since that entry's coordinates are uncertain."], "notes_on_the_results": {"notes": ["Relaxed CuGaTe₂: space group I-42d, 8 atoms in the primitive cell, 29.23 Å³ per atom, 5.52 g/cm³", "Neighbours: Cu has 4 Te at 2.65 Å [CuTe₄ tetrahedron]. Ga has 4 Te at 2.68 Å [GaTe₄ tetrahedron]. Te has 2 Cu at 2.65 Å and 2 Ga at 2.68 Å.", "Formation energy: −0.451 eV per atom, from fcc Cu (space group Fm-3m), α-Ga (space group Cmce) and trigonal Te (space group P3_121).", "Magnetism: no moments. No lower state with moments came from a search in r²SCAN, or from a start with high spins in B3LYP.", "r²SCAN had relaxed the crystal to 27.33 Å³ per atom.", "Band gap (B3LYP): 1.25 eV, direct, at Γ. Spin–orbit coupling, which is left out, may narrow this gap. In our tests on 257 tellurides, pooled over methods from PBE and r²SCAN to hybrids and G₀W₀, it took 0.2 eV off the gap in the median, and up to 0.6. On this structure r²SCAN's gap is 0.47 eV, and direct."]}, "run_times": {"this_calculation": ["r²SCAN single point, 5 runs (8 atoms): from 8 s (75 k-points) to 13 s (6×6×6 k-mesh) on 4 vCPUs (AMD EPYC), summing to 50 s.", "r²SCAN relaxation (8 atoms, 5×5×5 k-mesh, 4 steps): 10 s on 4 vCPUs (AMD EPYC).", "B3LYP single point, 3 runs (8 atoms, 75 k-points): from 22 s to 86 s (spin-polarised) on 16 vCPUs, summing to 2.7 min.", "B3LYP single point, 2 runs (8 atoms, 75 k-points): 61 s and 96 s (spin-polarised) on 16 vCPUs (AMD EPYC).", "PBEsol+U single point (8 atoms, 16 k-points, spin-polarised): 5 s on 4 vCPUs (AMD EPYC).", "B3LYP relaxation (8 atoms, 75 k-points, 5 steps): 57 s on 16 vCPUs (AMD EPYC).", "r²SCAN single point with band energies, 2 runs (8 atoms, 5×5×5 k-mesh): 9 s (bands at 3 k-points) and 21 s (bands at 61 k-points) on 4 vCPUs (AMD EPYC).", "B3LYP single point with band energies (8 atoms, 75 k-points, bands at 1 k-point): 28 s on 16 vCPUs (AMD EPYC).", "Together these used 1.9 vCPU-hours."]}}